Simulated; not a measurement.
{"title": "GaCl₃(g) + H* → GaCl₂* + HCl(g), at a surface Sn atom next to Ge on H-covered Ge(001)-2×1", "sort": "exchange with a surface group", "process": "epitaxy on Ge from the vapour, or its doping, pretreatment or contamination", "equation": "GaCl₃(g) + H* → GaCl₂* + HCl(g)", "surface": "H-covered Ge(001)-2×1: rows of dimers, eight to a cell. Each dangling bond bears H. The site is the two atoms of one dimer (Sn and Ge), which each bear H. The step takes place at the first of those two atoms. In the equation, * marks a group on the surface.", "molecules": ["gallium trichloride"], "series": [{"series": "exchange with a surface group, as the reaction changes (crystal: Ge; face: (001)-2×1; cover of the other sites: H; at a surface Sn atom next to Ge)", "what_changes": "the reaction", "here": "GaCl₃(g) + H* → GaCl₂* + HCl(g)"}, {"series": "exchange with a surface group, as the site's atoms change (reaction: GaCl₃(g) + H* → GaCl₂* + HCl(g); crystal: Ge; face: (001)-2×1; cover of the other sites: H)", "what_changes": "the site's atoms", "here": "at a surface Sn atom next to Ge"}], "method": {"slab": "The slab has 7 atomic layers, and was built at the bulk's r²SCAN+rVV10 lattice constants. Its lowest two layers are held, as is the underside's ending of H. The top's reconstruction and cover were chosen, and weren't tested against others. For this record DFT relaxed all but the 64 held atoms of the slab's 160 (SnGe₁₁₁H₄₈), in a periodic cell of 16.00 by 16.00 Å at 90° (2.56 nm²) that is 27.5 Å high.", "dft": "Plane-wave PAW DFT in our DFT code, with a cutoff of 510 eV (around which the plane waves fade out), the single k-point (0.25, 0.25), Gaussian smearing of 0.02 eV and a dipole correction. Each gas is one molecule in a box, at the same cutoff. Structures were converged on r²SCAN+rVV10's own forces, to 0.03 eV/Å unless a doubt says otherwise, by our optimiser, in which a learned potential only chooses the next point. Each energy is then a single point with a search for lower electronic states, magnetic ones included. The values in HSE06-D3(BJ), rev-vdW-DF2, RPBE and ωB97M-V are such single points on r²SCAN+rVV10's structures, and not those methods' own minima or saddles. RPBE has no dispersion term, so can put a state that dispersion binds, as it does a large adsorbed molecule, far too high.", "search": "Paths were searched with the potential PET-MAD (PET-MAD-S 1.6, learned from r²SCAN without spin), with D3(BJ) added. From 1 choice of reacting atoms it relaxed 112 poses with the bonds half made, tried to climb from 16 of them to saddles, and drove the bonds from 10 other starts, and found 26 paths, repeats included. 5 of the lowest paths were then tried in DFT. The record gives one that runs downhill from the gas if there is one, and otherwise the lowest, preferring those without side reactions. Each saddle has a negative curvature in DFT, and was followed down on both sides. A lower path, or another reaction altogether, may exist. Any barrier between the gas and the path's start wasn't searched for in DFT.", "zero_point_terms": "They are harmonic, from the vibrations of 10 atoms at and around the reacting bonds, with all the others held. Each is for r²SCAN+rVV10's own states, and needn't suit a method whose value is between others.", "warnings": "The optimiser's points go through the program's interface for dynamics, which can warn of a trajectory's energy whenever the search jumps to an unrelated structure. A real change of electronic state at a given structure shows against its single point, and is then listed as a doubt."}, "known_errors": ["This sort of step hasn't been checked against measurements. Where 17 of our saddles' energies from the gas were set against experiments, mostly for small molecules on silicon and metals, r²SCAN+rVV10 was off by 0.38 eV on average (70% of their mean size), and too low in 16. On the same structures the error was 0.30 eV (55%) in rev-vdW-DF2, 0.28 eV (51%) in RPBE.", "In 94 random steps of this kind, a second search with two to four times the tries found a path more than 0.1 eV lower, or one with no barrier, in 6, where barriers averaged 1.0 eV. Six slower ones hadn't ended, and neither search can find a mechanism that wasn't among its routes.", "On our structures, mostly of non-metals, VASP's single points repeated 133 of r²SCAN+rVV10's barriers to 0.008 eV on average (1% of their mean size), and 159 reaction energies to 0.012 eV (1%). A finer k-mesh moved such values by under 0.01 eV on average (under 1%), and by 0.17 eV at most.", "Energies are electronic ones, extrapolated to no smearing, with no zero-point, thermal or entropy terms and no spin–orbit coupling. They hold for this slab and coverage, and the slab's size wasn't varied for this case."], "reacting_bonds": {"site_and_mechanism": "the two bonds swap partners", "bonds_to_form": ["Ga161–Sn11", "Cl162–H159"], "bonds_to_break": ["Sn11–H159"], "bonds_free_to_break_or_stay": ["Ga161–Cl162"]}, "outcome": "One saddle was found on the path.", "values": [{"quantity": "barrier", "definition": "The energy of the saddle less that of the adsorbed complex. The path itself starts 0.20 eV above the latter, and no barrier between those two was calculated.", "eV": {"r²SCAN+rVV10": 1.08, "HSE06-D3(BJ)": 1.12, "rev-vdW-DF2": 0.9, "RPBE": 0.76, "ωB97M-V": 1.38}, "agreement": "The slab's 4 methods with dispersion span 0.48 eV, or 44% of r²SCAN+rVV10's value.", "zero_point_term_to_add_eV": {"r²SCAN+rVV10": -0.09}}, {"quantity": "saddle's energy from the gas", "definition": "The energy of the saddle less that of the reactants apart. It's negative where the saddle lies below the gas's level.", "eV": {"r²SCAN+rVV10": 0.15, "HSE06-D3(BJ)": 0.07, "rev-vdW-DF2": 0.09, "RPBE": 0.76, "ωB97M-V": 0.49}, "agreement": "The slab's 4 methods with dispersion agree on the sign, and span 0.42 eV, or 280% of r²SCAN+rVV10's value. RPBE, without dispersion, has the same sign as r²SCAN+rVV10.", "zero_point_term_to_add_eV": {"r²SCAN+rVV10": -0.06}}, {"quantity": "reverse barrier", "definition": "The energy of the saddle less that of the path's end.", "eV": {"r²SCAN+rVV10": 0.56, "HSE06-D3(BJ)": 0.68, "rev-vdW-DF2": 0.54, "RPBE": 0.65, "ωB97M-V": 0.88}, "agreement": "The slab's 4 methods with dispersion span 0.34 eV, or 61% of r²SCAN+rVV10's value.", "zero_point_term_to_add_eV": {"r²SCAN+rVV10": -0.09}}, {"quantity": "adsorption energy", "definition": "The energy of the adsorbed complex less that of the reactants apart. It's negative where the gas binds, before it reacts. Only places near the reacting sites were searched.", "eV": {"r²SCAN+rVV10": -0.93, "HSE06-D3(BJ)": -1.05, "rev-vdW-DF2": -0.81, "RPBE": 0.0, "ωB97M-V": -0.89}, "agreement": "The slab's 4 methods with dispersion agree on the sign, and span 0.24 eV, or 26% of r²SCAN+rVV10's value.", "zero_point_term_to_add_eV": {"r²SCAN+rVV10": 0.03}}, {"quantity": "reaction energy", "definition": "The energy of the products apart less that of the reactants apart. It's negative where the step releases energy. The surface after was relaxed from this path's end, and may not be in its lowest form.", "eV": {"r²SCAN+rVV10": -0.07, "HSE06-D3(BJ)": -0.27, "rev-vdW-DF2": -0.19, "RPBE": 0.05, "ωB97M-V": -0.08}, "agreement": "The slab's 4 methods with dispersion agree on the sign, and span 0.20 eV. RPBE, without dispersion, has the opposite sign to r²SCAN+rVV10.", "zero_point_term_to_add_eV": {"r²SCAN+rVV10": -0.01}}, {"quantity": "reaction energy before anything leaves", "definition": "The energy of the path's end less that of the reactants apart.", "eV": {"r²SCAN+rVV10": -0.41, "HSE06-D3(BJ)": -0.61, "rev-vdW-DF2": -0.45, "RPBE": 0.11, "ωB97M-V": -0.4}, "agreement": "The slab's 4 methods with dispersion agree on the sign, and span 0.21 eV, or 51% of r²SCAN+rVV10's value. RPBE, without dispersion, has the opposite sign to r²SCAN+rVV10.", "zero_point_term_to_add_eV": {"r²SCAN+rVV10": 0.03}}, {"quantity": "desorption energy of what leaves", "definition": "The energy of the products apart less that of the path's end. It includes the surface's relaxation afterwards, and no barrier to it was searched for.", "eV": {"r²SCAN+rVV10": 0.34, "HSE06-D3(BJ)": 0.34, "rev-vdW-DF2": 0.26, "RPBE": -0.06, "ωB97M-V": 0.32}, "agreement": "The slab's 4 methods with dispersion agree on the sign, and span 0.08 eV, or 24% of r²SCAN+rVV10's value. RPBE, without dispersion, has the opposite sign to r²SCAN+rVV10.", "zero_point_term_to_add_eV": {"r²SCAN+rVV10": -0.04}}], "rate_constants": {"about": "log₁₀ of rates in s⁻¹ over one saddle at one site, by harmonic transition-state theory. Each takes its method's energies, and r²SCAN+rVV10's quantum vibrations of the atoms that the zero-point terms cover, with those under 50 cm⁻¹ raised to that. The spread is that of the methods with dispersion. It isn't the whole error, since tunnelling, other paths, anharmonic motion and the other atoms' entropy are left out. None is given where a barrier is too low for the theory, or from a molecule that the method binds by under 3kT. They haven't been checked against measurements, and aren't rates of growth or etching.", "tables": [{"of": "From the gas over the saddle. It's for a free site and an ideal gas at 1 Torr, and holds while adsorbed molecules mostly desorb again. None is given where they would mostly fill the site.", "rates": [{"celsius": 300, "log10_per_second": {"r²SCAN+rVV10": 0.4, "HSE06-D3(BJ)": 1.1, "rev-vdW-DF2": 0.9, "RPBE": -5.0, "ωB97M-V": -2.6}, "spread_in_decades": 3.7}, {"celsius": 400, "log10_per_second": {"r²SCAN+rVV10": 0.6, "HSE06-D3(BJ)": 1.3, "rev-vdW-DF2": 1.1, "RPBE": -3.9, "ωB97M-V": -1.9}, "spread_in_decades": 3.2}, {"celsius": 500, "log10_per_second": {"r²SCAN+rVV10": 0.9, "HSE06-D3(BJ)": 1.4, "rev-vdW-DF2": 1.2, "RPBE": -3.1, "ωB97M-V": -1.3}, "spread_in_decades": 2.7}]}, {"of": "From the adsorbed complex over the saddle. The molecule can desorb instead, so this doesn't rank gases by how readily they react.", "rates": [{"celsius": 300, "log10_per_second": {"r²SCAN+rVV10": 4.2, "HSE06-D3(BJ)": 3.8, "rev-vdW-DF2": 5.7, "RPBE": null, "ωB97M-V": 1.5}, "spread_in_decades": 4.2}, {"celsius": 400, "log10_per_second": {"r²SCAN+rVV10": 5.5, "HSE06-D3(BJ)": 5.2, "rev-vdW-DF2": 6.8, "RPBE": null, "ωB97M-V": 3.3}, "spread_in_decades": 3.5}, {"celsius": 500, "log10_per_second": {"r²SCAN+rVV10": 6.5, "HSE06-D3(BJ)": 6.3, "rev-vdW-DF2": 7.7, "RPBE": null, "ωB97M-V": 4.6}, "spread_in_decades": 3.1}]}, {"of": "Backwards from the path's end over the saddle. The molecule can desorb instead, so this doesn't rank gases by how readily they react.", "rates": [{"celsius": 300, "log10_per_second": {"r²SCAN+rVV10": 7.9, "HSE06-D3(BJ)": 6.9, "rev-vdW-DF2": 8.1, "RPBE": null, "ωB97M-V": 5.1}, "spread_in_decades": 3.0}, {"celsius": 400, "log10_per_second": {"r²SCAN+rVV10": 8.5, "HSE06-D3(BJ)": 7.7, "rev-vdW-DF2": 8.7, "RPBE": null, "ωB97M-V": 6.1}, "spread_in_decades": 2.6}, {"celsius": 500, "log10_per_second": {"r²SCAN+rVV10": 9.0, "HSE06-D3(BJ)": 8.3, "rev-vdW-DF2": 9.1, "RPBE": null, "ωB97M-V": 6.9}, "spread_in_decades": 2.2}]}]}, "states": {"about": "All of these are r²SCAN+rVV10's, unless a key names another method. An atom's number is its place in the cell, and a bonded neighbour is any atom within about 1.3 times the sum of the covalent radii, which at a saddle can be a mere contact. Energies count from the surface before the step, with any arriving gas far away. An imaginary wavenumber is from DFT's curvature along a direction that the optimiser's model gave, so its size is a lower limit. Stiff vibrations are the harmonic ones above 1300 cm⁻¹, of the atoms around the reacting bonds alone. Bader's charges are left out where their basins were doubtful, and on a slab with covalent bonds between like atoms, where their signs can mislead. Löwdin's are on another scale, and are too positive by the electrons that their orbitals miss, as their mean shows. A slab's gap and edges are those of the whole thin slab at its k-points, surface states and underside included, so they aren't the material's own. Those points omit Γ, so they can overstate even the slab's gap, and serve only to compare states. Where a molecule has no bound empty level, its LUMO is a state of its box. The dipole is the whole cell's, and is positive where its positive end is on top.", "in_order": [{"state": "the surface before the step", "is": "a minimum", "lengths_Å": {"Sn11–H159": 1.72}, "stiff_vibrations_per_cm": [1851, 2051], "bonded_neighbours_Å": {"Sn11": "H159 1.72, Ge23 2.61, Ge27 2.61, Ge12 2.67", "H159": "Sn11 1.72"}, "loewdin_charges_e": {"Sn11": 0.34, "H159": -0.07, "mean of all atoms": 0.03}, "gap_eV": {"r²SCAN+rVV10": 1.78, "HSE06-D3(BJ)": 2.17}, "band_edges_from_the_vacuum_eV": {"r²SCAN+rVV10": {"highest_filled": -5.12, "lowest_empty": -3.34}, "HSE06-D3(BJ)": {"highest_filled": -5.29, "lowest_empty": -3.12}}, "dipole_e_Å": 0.19}, {"state": "the arriving gas", "is": "a molecule of GaCl₃", "lengths_Å": {"Ga161–Cl162": 2.1}, "bonded_neighbours_Å": {"Ga161": "Cl162 2.10, Cl163 2.10, Cl164 2.10", "Cl162": "Ga161 2.10"}, "loewdin_charges_e": {"Ga161": 0.85, "Cl162": -0.21, "mean of all atoms": 0.05}, "homo_lumo_gap_eV": {"r²SCAN+rVV10": 5.66, "HSE06-D3(BJ)": 6.6}}, {"state": "the adsorbed complex", "is": "a minimum off the path, the lowest that was found with the gas whole, which may lie at another site", "energy_eV": -0.93, "lengths_Å": {"Ga161–Cl162": 2.13, "Ga161–H159": 1.73, "Ga161–Sn11": 3.31}, "stiff_vibrations_per_cm": [1607, 2066], "bonded_neighbours_Å": {"Sn11": "H159 1.85, Ge23 2.60, Ge27 2.60, Ge12 2.66", "H159": "Ga161 1.73, Sn11 1.85", "Ga161": "H159 1.73, Cl162 2.13, Cl163 2.16, Cl164 2.16", "Cl162": "Ga161 2.13"}, "loewdin_charges_e": {"Sn11": 0.45, "H159": -0.13, "Ga161": 0.71, "Cl162": -0.26, "mean of all atoms": 0.03}, "gap_eV": {"r²SCAN+rVV10": 1.77, "HSE06-D3(BJ)": 2.17}, "dipole_e_Å": -0.42, "other_bonds_since_the_reactants": "H159–Ga161 formed"}, {"state": "the path's start", "is": "a minimum", "energy_eV": -0.72, "lengths_Å": {"Ga161–Sn11": 2.65, "Cl162–H159": 3.44, "Sn11–H159": 2.0, "Ga161–Cl162": 2.18}, "other_bonds_since_the_reactants": "Ge12–H159 formed, and Sn11–Ge12 parted"}, {"state": "the saddle", "is": "a saddle", "energy_eV": 0.15, "lengths_Å": {"Ga161–Sn11": 2.61, "Cl162–H159": 1.69, "Sn11–H159": 2.32, "Ga161–Cl162": 2.37}, "angles_deg": {"H159–Sn11–Ga161": 66, "Cl162–Ga161–Sn11": 88, "Sn11–H159–Cl162": 118, "Ga161–Cl162–H159": 82}, "imaginary_wavenumber_per_cm": 759, "stiff_vibrations_per_cm": [2036], "bonded_neighbours_Å": {"Sn11": "Ge23 2.60, Ge27 2.62, Ge12 2.97, Ga161 2.61", "H159": "Cl162 1.69, Ge12 1.87", "Ga161": "Cl164 2.15, Cl163 2.16, Cl162 2.37, Sn11 2.61", "Cl162": "H159 1.69, Ga161 2.37"}, "loewdin_charges_e": {"Sn11": 0.29, "H159": 0.12, "Ga161": 0.51, "Cl162": -0.19, "mean of all atoms": 0.03}, "gap_eV": {"r²SCAN+rVV10": 1.72, "HSE06-D3(BJ)": 2.11}, "dipole_e_Å": -0.61, "other_bonds_since_the_reactants": "Ge12–H159 formed"}, {"state": "the path's end", "is": "a minimum", "energy_eV": -0.41, "lengths_Å": {"Ga161–Sn11": 2.58, "Cl162–H159": 1.3, "Sn11–H159": 3.48, "Ga161–Cl162": 2.8}, "stiff_vibrations_per_cm": [1938, 2698], "bonded_neighbours_Å": {"Sn11": "Ga161 2.58, Ge23 2.61, Ge27 2.61, Ge12 2.68", "H159": "Cl162 1.30", "Ga161": "Cl164 2.15, Cl163 2.16, Cl162 2.80, Sn11 2.58", "Cl162": "H159 1.30, Ga161 2.80"}, "loewdin_charges_e": {"Sn11": 0.17, "H159": 0.26, "Ga161": 0.49, "Cl162": -0.06, "mean of all atoms": 0.03}, "gap_eV": {"r²SCAN+rVV10": 1.78, "HSE06-D3(BJ)": 2.17}, "dipole_e_Å": -0.26}, {"state": "the surface after the step", "is": "a minimum", "lengths_Å": {"Ga161–Sn11": 2.58}, "stiff_vibrations_per_cm": [2056], "bonded_neighbours_Å": {"Sn11": "Ga161 2.58, Ge27 2.61, Ge23 2.62, Ge12 2.67", "Ga161": "Cl164 2.14, Cl163 2.15, Sn11 2.58"}, "loewdin_charges_e": {"Sn11": 0.17, "Ga161": 0.53, "mean of all atoms": 0.03}, "gap_eV": {"r²SCAN+rVV10": 1.78, "HSE06-D3(BJ)": 2.17}, "band_edges_from_the_vacuum_eV": {"r²SCAN+rVV10": {"highest_filled": -5.43, "lowest_empty": -3.65}, "HSE06-D3(BJ)": {"highest_filled": -5.6, "lowest_empty": -3.43}}, "dipole_e_Å": -0.24}, {"state": "the leaving gas", "is": "a molecule of HCl", "lengths_Å": {"Cl162–H159": 1.28}, "stiff_vibrations_per_cm": [2968], "bonded_neighbours_Å": {"H159": "Cl162 1.28", "Cl162": "H159 1.28"}, "loewdin_charges_e": {"H159": 0.28, "Cl162": -0.19, "mean of all atoms": 0.05}, "homo_lumo_gap_eV": {"r²SCAN+rVV10": 7.77, "HSE06-D3(BJ)": 8.29}}]}, "structures": {"about": "Positions in Å of the reacting groups and the atoms that hold them, with the vacuum along +z. The slab is periodic in its plane, so two bonded atoms may be printed a cell apart. The minima and saddles are r²SCAN+rVV10's.", "the path's start": "Sn11 8.17 7.98 15.65; Ge12 11.73 8.00 15.35; Ge23 8.07 5.91 14.05; Ge27 8.08 10.07 14.07; H159 10.16 7.96 15.80; Ga161 7.69 8.77 18.13; Cl162 9.51 9.90 18.57; Cl163 5.99 10.08 17.65; Cl164 7.20 7.24 19.56", "the saddle": "Sn11 8.51 7.93 15.54; Ge12 11.48 8.03 15.41; Ge23 8.09 5.87 14.01; Ge27 8.11 10.06 14.07; H159 10.35 8.73 16.72; Ga161 8.01 8.43 18.05; Cl162 10.08 9.58 18.15; Cl163 6.43 9.89 18.28; Cl164 8.08 6.91 19.56", "the path's end": "Sn11 8.69 7.99 15.49; Ge12 11.36 8.00 15.35; Ge23 8.08 5.91 14.05; Ge27 8.09 10.08 14.05; H159 10.88 8.98 18.01; Ga161 7.82 8.19 17.91; Cl162 10.05 9.66 18.74; Cl163 6.38 9.73 18.40; Cl164 7.96 6.64 19.39"}, "run_times": ["relaxations with the learned potential PET-MAD and D3(BJ) (160 atoms): 27 s on 8 vCPUs (AMD EPYC).", "search for the step's paths with the learned potential PET-MAD and D3(BJ) (164 atoms): 3,695 s on 16 vCPUs (AMD EPYC).", "r²SCAN+rVV10 relaxation in our DFT code, with the learned potential PET-MAD choosing the steps, 5 runs (160 to 164 atoms): 140 to 1,046 s each on 16 vCPUs (AMD EPYC, Intel Xeon, Intel Xeon 6975P-C).", "r²SCAN+rVV10 single point in our DFT code, with a search for lower electronic states, 8 runs (160 to 164 atoms): 228 to 767 s each on 16 vCPUs (AMD EPYC, AMD EPYC 9755, Intel Xeon, Intel Xeon 6975P-C).", "r²SCAN+rVV10 relaxation of a molecule in our DFT code, with the learned potential PET-MAD choosing the steps, 2 runs (2 to 4 atoms): 14 to 15 s each on 8 vCPUs (AMD EPYC, Intel Xeon).", "r²SCAN+rVV10 single point of a molecule in our DFT code, with a search for lower electronic states, 2 runs (2 to 4 atoms): 17 to 18 s each on 8 vCPUs (AMD EPYC, AMD EPYC 9755).", "r²SCAN+rVV10 search for saddles and their ends in our DFT code, with the learned potential PET-MAD choosing the steps (164 atoms): 3,282 s on 16 vCPUs (Intel Xeon).", "rev-vdW-DF2 single point of a molecule in our DFT code, with a search for lower electronic states, 2 runs (2 to 4 atoms): 13 to 32 s each on 8 vCPUs (AMD EPYC).", "RPBE single point of a molecule in our DFT code, with a search for lower electronic states, 2 runs (2 to 4 atoms): 8 to 19 s each on 8 vCPUs (AMD EPYC).", "HSE06-D3(BJ) single point of a molecule in our DFT code, with a search for lower electronic states, 2 runs (2 to 4 atoms): 15 to 35 s each on 8 vCPUs (AMD EPYC).", "ωB97M-V single point of a molecule in our DFT code, with a search for lower electronic states, 2 runs (2 to 4 atoms): 29 to 60 s each on 8 vCPUs (AMD EPYC).", "rev-vdW-DF2 single point in our DFT code, with a search for lower electronic states (160 atoms): 245 s on 16 vCPUs (AMD EPYC).", "RPBE single point in our DFT code, with a search for lower electronic states (160 atoms): 249 s on 16 vCPUs (Intel Xeon).", "a run of our DFT code that needed more memory, 2 runs (160 atoms): 667 to 1,033 s each on 16 vCPUs (AMD EPYC, Intel Xeon).", "HSE06-D3(BJ) single point in our DFT code, with a search for lower electronic states (160 atoms): 2,155 s on 32 vCPUs (Intel Xeon).", "ωB97M-V single point in our DFT code, with a search for lower electronic states (160 atoms): 3,157 s on 32 vCPUs (AMD EPYC).", "rev-vdW-DF2 single points on 4 structures in our DFT code, with a search for lower electronic states (164 atoms): 2,010 s on 16 vCPUs (Intel Xeon Platinum 8488C).", "RPBE single points on 4 structures in our DFT code, with a search for lower electronic states (164 atoms): 1,120 s on 16 vCPUs (Intel Xeon 6975P-C).", "HSE06-D3(BJ) single points on 4 structures in our DFT code, with a search for lower electronic states (164 atoms): 181 s on one H100.", "ωB97M-V single points on 4 structures in our DFT code, with a search for lower electronic states (164 atoms): 527 s on one H100.", "r²SCAN+rVV10 force constants by finite differences in our DFT code, 5 runs (160 to 164 atoms): 1,401 to 4,460 s each on 16 vCPUs (AMD EPYC 9755, Intel Xeon, Intel Xeon 6975P-C, Intel Xeon Platinum 8259CL).", "r²SCAN+rVV10 force constants by finite differences in our DFT code, 2 runs (2 to 4 atoms): 26 to 50 s each on 8 vCPUs (AMD EPYC, Intel Xeon)."]}